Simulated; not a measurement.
{"formula": "RbYMnSe3", "space_group": "Cmcm", "property": "effective masses", "method": {"name": "r²SCAN+rVV10 without spin–orbit coupling or phonons, as the bare bands' conductivity masses, averaged over each edge's carriers at 300 K", "program": "The DFT code and BoltzTraP2 26.3.1", "known_error": "We have no test on magnets, whose masses depend strongly on the functional."}, "notes": ["A carrier's mass is the harmonic mean over directions.", "The distance to the next band is the least at one k-point, among the states within 0.1 eV of the edge.", "The masses are averaged over magnetic domains.", "The moments are held in their order, which a real crystal may have lost at 300 K. Another order, even of nearly the same energy, can halve or double a heavy mass.", "The remaining notes are on the crystal's structure and ground state.", "Without a U, the gap in r²SCAN+rVV10 of a compound with moments on an open d shell can be several times too narrow.", "r²SCAN+rVV10 can choose the wrong magnetic order, or give one to a crystal that really has none."], "values": {"electron_mass_mₑ": 2.8, "electron_masses_by_direction_mₑ": {"along c": 1.9, "along a": 2.0, "along b": 19}, "electron_density_of_states_mass_mₑ": 4.2, "effective_density_of_conduction_states_at_300_K_per_cm3": 2.2e+20, "distance_to_the_next_conduction_band_of_its_spin_eV": 0.03, "hole_mass_mₑ": 2.8, "hole_masses_by_direction_mₑ": {"along b": 1.4, "along c": 4.7, "along a": 7.2}, "hole_density_of_states_mass_mₑ": 5.1, "effective_density_of_valence_states_at_300_K_per_cm3": 2.9e+20, "distance_to_the_next_valence_band_of_its_spin_eV": 0.0}, "structure": {"cell": {"a": 4.16, "b": 15, "c": 10.982}, "sites": [["Rb", "4c", 0, 0.2579, 0.25], ["Y", "4a", 0, 0, 0], ["Mn", "4c", 0, 0.5393, 0.25], ["Se", "4c", 0, 0.9408, 0.25], ["Se", "8f", 0, 0.3746, 0.5575]], "relaxed_in": "r²SCAN+rVV10", "starting_structure": "a calculated one from the Alexandria database"}, "ground_state": {"method": "r²SCAN+rVV10", "program": "dft", "energy_above_hull_meV_per_atom": 0, "magnetic_order": "antiferromagnetic"}, "notes_on_the_results": {"notes": ["The magnetic cell is twice as large as the crystal's primitive cell. That folds the bands, so the next band can be the same one, brought from another wavevector."]}, "run_times": {"this_property": ["r²SCAN+rVV10 single point with band energies, 7 runs (24 atoms, 60 k-points, spin-polarised): from 26 s (bands at 2 k-points) to 3.9 min (bands at 320 k-points) on 16 vCPUs, summing to 18 min.", "BoltzTraP2, band interpolation and Boltzmann transport (24 atoms, 24 bands, 721 irreducible k-points): 25 s on 4 vCPUs (Intel Xeon).", "Together these used 4.7 vCPU-hours."]}}